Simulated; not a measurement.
{"formula": "Li3Mn3RhS8", "space_group": "R-3m", "property": "relaxed structure and formation energy", "method": {"name": "r²SCAN", "program": "dft", "known_error": "On magnetic metals in our tests, it missed measured formation enthalpies by 0.08 eV per atom and volumes by 2% on average. Its competing phases and elements may have used any of our builds. Put on one zero, their energies agreed within 0.13 meV per atom in nine of ten, but about one magnetic run in fifty ended in another state."}, "notes": ["A learned potential took the relaxation's first steps, and DFT finished it. No distortion of lower symmetry was looked for, except any that an order of spins or orbitals brings, so the crystal may be unstable against one.", "The hull is built from a list of measured and predicted phases of these elements, in the same method. Most of those were relaxed by a learned potential and then loosely by DFT, which in a few left the potential's cell as it was.", "In our tests the cohesive energies of 22 transition metals missed by 0.4 eV per atom on average, and a compound carries its elements' errors in proportion.", "The states at the Fermi level are averaged over about 0.1 eV.", "A label such as S1 counts that element's sites, in the structure's order.", "Our list of phases has no other structure of this formula, so none was compared.", "Without a U, r²SCAN can turn an insulating sulfide or selenide with moments into a metal, as r²SCAN did GaV₄S₈ in our tests, though most such metals had no gap in HSE06 either.", "r²SCAN can give a metal moments that are too large, or that the real one lacks, and can choose the wrong order."], "caution": "Some of these results are doubtful; see the notes after them.", "values": {"formation_energy_eV_per_atom": -1.013, "energy_above_hull_meV_per_atom": 33, "cohesive_energy_eV_per_atom": 3.91, "band_gap_eV": 0.0, "states_at_fermi_level_per_eV_per_atom": 0.3, "unenhanced_sommerfeld_coefficient_mJ_per_K2_per_mol_of_atoms": 0.71, "density_g_per_cm3": 3.58, "volume_Å3_per_atom": 16.87, "magnetic_order": "ferrimagnetic", "kind_of_order_is_decided_in_this_method": false, "net_moment_μB_per_formula_unit": 3.48, "dimensions_of_bonding": 3, "is_polar": false, "nearest_neighbours_Å": {"Rh–S": 2.38, "Mn–S": 2.42, "Li–S": 2.61}, "neighbours": {"Li": "6 S at 2.61 Å [LiS₆ octahedron, angles 82 to 98°]", "Mn": "6 S at 2.42 Å [MnS₆ octahedron, angles 86 to 94°]", "Rh": "6 S at 2.38 Å [RhS₆ octahedron]", "S1": "3 Mn at 2.42 Å and 3 Li at 2.61 Å", "S2": "1 Rh at 2.38 Å, 2 Mn at 2.42 Å and 2 Li at 2.61 Å"}, "shortest_distances_of_other_pairs_Å": {"Li–Li": 3.48, "Mn–Mn": 3.48, "Mn–Rh": 3.48, "Li–Mn": 3.62, "Li–Rh": 3.62}, "lowest_mixture_of_other_formulas": [{"formula": "LiMnS2", "space_group": "Pnnm", "share_of_atoms": 0.8, "formation_energy_eV_per_atom": -1.166, "structure_is_from": "our own calculations"}, {"formula": "RhS2", "space_group": "Pnma", "share_of_atoms": 0.2, "formation_energy_eV_per_atom": -0.568, "structure_is_by_analogy": true}], "energy_above_that_mixture_meV_per_atom": 33}, "structure": {"cell": {"a": 6.965, "c": 18.071}, "sites": [["Li", "9d", 0.5, 0, 0.5], ["Mn", "9e", 0.5, 0, 0], ["Rh", "3a", 0, 0, 0], ["S", "6c", 0, 0, 0.2585], ["S", "18h", 0.1643, 0.8357, 0.0732]], "relaxed_in": "r²SCAN", "before_relaxation": {"source": "a calculated one, made by putting other elements into a structure from the Materials Project or the Crystallography Open Database and relaxing it with the learned potential PET-OMat", "space_group": "R-3m", "cell": {"a": 6.97, "c": 18.129}, "sites": [["Li", "9d", 0.5, 0, 0.5], ["Mn", "9e", 0.5, 0, 0], ["Rh", "3a", 0, 0, 0], ["S", "6c", 0, 0, 0.2561], ["S", "18h", 0.1658, 0.8342, 0.0718]]}}, "notes_on_the_results": {"notes": ["Through its 6 S, Li shares edges with 4 Li, 4 Mn and 2 Rh, and corners with 6 Mn. Through its 6 S, Mn shares edges with 4 Li, 4 Mn and 2 Rh, and corners with 6 Li. Through its 6 S, Rh shares edges with 6 Li and 6 Mn.", "The formation energy is relative to bcc Li, antiferromagnetic δ-Mn (lower in r²SCAN than its usual form), fcc Rh and orthorhombic S₈.", "The magnetic order is undecided, since most of the net moment is that of Mn spins, alone or in chains or layers, on which the other spins' couplings largely cancel, and no order was obtained that differs only in that these alternate.", "In its magnetic order, a distortion strains the crystal by up to 0.8% and shifts atoms by up to 0.05 Å, which is averaged out in the structure that is given. Before that averaging, 2/3 of Mn has 6 S (2 at 2.38, 2 at 2.42 and 2 at 2.45 Å) and 1/3 has 6 S (2 at 2.37 and 4 at 2.46 Å)."]}, "run_times": {"relaxation_and_ground_state": ["r²SCAN single point (15 atoms, 50 k-points, spin-polarised): 15 s on 4 vCPUs (Intel Xeon).", "r²SCAN single point, 12 runs (spin-polarised): from 5 s (15 atoms, 6×6×6 k-mesh, light settings) to 49 s (30 atoms, 108 k-points, light settings) on 16 vCPUs, summing to 4.5 min.", "r²SCAN relaxation, 2 runs (15 atoms, spin-polarised): 13 s (196 k-points, 6 steps) and 47 s (162 k-points, 8 steps) on 16 vCPUs (Intel Xeon).", "r²SCAN single point with band energies (15 atoms, 7×7×7 k-mesh, bands at 264 k-points, spin-polarised): 38 s on 16 vCPUs (Intel Xeon).", "Together these used 1.7 vCPU-hours."]}}